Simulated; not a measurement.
{"formula": "MgAuF5", "space_group": "P-1", "property": "band gap", "method": {"name": "HSE06, without phonons or spin–orbit coupling, but for the values that name the coupling", "program": "dft", "known_error": "In our one test on a compound with trivalent Cu, Ag or Au, the mixed-valent AgO, HSE06's gap was a few tenths of an eV narrower than the measured one, though it often overstates other metals' gaps between d levels."}, "notes": ["If this gap lies between the filled and the empty d levels of Au, excitations within that shell can absorb light far below it.", "HSE06's band edges were sought on its k-mesh, at points where the ground state's bands lie at or near their edges, and where its own levels pointed to a narrower gap. So a place that symmetry doesn't fix is usually taken from those bands, and is only rough.", "The change that spin–orbit coupling makes to the gap is from HSE06 made self-consistent with it.", "Coordinates of k are in the reciprocal axes of the conventional cell."], "values": {"band_gap_eV": 4.45, "gap_type": "indirect", "valence_top_at": "zone-boundary point k = (−0.5, 0.5, 0.5)", "conduction_bottom_at": "near k = (−0.18, 0.39, 0.45)", "least_direct_gap_eV": 4.52, "least_direct_gap_at": "zone-boundary point k = (−0.5, 0.5, 0.5)", "band_gap_with_spin_orbit_eV": 4.46, "least_direct_gap_with_spin_orbit_eV": 4.53}, "structure": {"cell": {"a": 3.807, "b": 4.985, "c": 5.4, "alpha": 91.22, "beta": 97.67, "gamma": 109.53}, "sites": [["Mg", "1a", 0, 0, 0], ["Au", "1g", 0, 0.5, 0.5], ["F", "1d", 0.5, 0, 0], ["F", "2i", 0.14, 0.3629, 0.8157], ["F", "2i", 0.1842, 0.2353, 0.3363]], "relaxed_in": "r²SCAN", "starting_structure": "a calculated one, made by putting other elements into a structure from the Materials Project or the Crystallography Open Database and relaxing it with the learned potential PET-OMat"}, "ground_state": {"method": "r²SCAN", "program": "dft", "energy_above_hull_meV_per_atom": 17, "band_gap_eV": 2.76, "band_gap_with_spin_orbit_eV": 2.74, "magnetic_order": "none"}, "notes_on_the_results": {"notes": ["In hindsight, the test on AgO probably shows no error of HSE06's."]}, "run_times": {"this_property": ["HSE06 single point with band energies, 2 runs (7 atoms): 9 s (60 k-points, bands at 2 k-points) and 12 s (96 k-points, bands at 4 k-points) on 16 vCPUs.", "HSE06+SOC single point with band energies (7 atoms, 60 k-points, bands at 2 k-points): 32 s on 16 vCPUs (AMD EPYC).", "Together these used 14 vCPU-minutes."]}}